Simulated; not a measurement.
{"formula": "Ca(BH4)2", "space_group": "Fddd", "property": "Seebeck coefficient against doping and temperature", "of": {"carriers": "electrons"}, "method": {"name": "Boltzmann equation at a constant relaxation time, on r²SCAN's bands with spin–orbit coupling", "program": "The DFT code and BoltzTraP2 26.3.1", "known_error": "In our only tests with gaps over 1 eV in r²SCAN, on three oxides and TiCoSb, whose gaps reach 2.2 eV, it fell short of all 14 measured coefficients, typically by a third."}, "notes": ["BoltzTraP2 interpolated the bands from 134 k-points that symmetry leaves distinct, and misses further points near the edges by about 2 meV.", "Each mass is that of one parabolic band with as many electrons and the same conductivity or Seebeck coefficient.", "The values without an axis are for grains of all orientations side by side.", "While one sign of carrier conducts, the coefficient depends on how the relaxation time changes with energy, and not on its length. The second set of values has scattering in proportion to the density of states, which in doped crystals missed measurements by more, nearly always falling short, and sometimes had the wrong sign.", "The highest power factor is sought among the dopings of 10¹⁷ to 10²¹ per cm³ that give the coefficient the carriers' own sign, and leave the Fermi level within 0.5 eV of the gap.", "Doping only moves the Fermi level in the static crystal's bands, which is crude at 10²¹ per cm³. Phonon drag and polarons are left out, and whether the crystal can be so doped or so heated isn't calculated.", "The remaining notes are on the crystal's structure and ground state.", "The gap in r²SCAN is typically 20 to 30% too narrow, by our tests."], "structure": {"origin_choice": 2, "cell": {"a": 7.351, "b": 8.746, "c": 12.969}, "sites": [["Ca", "8a", 0.125, 0.125, 0.125], ["B", "16g", 0.125, 0.125, 0.3487], ["H", "32h", 0.0119, 0.3719, 0.205], ["H", "32h", 0.1108, 0.0126, 0.4031]], "relaxed_in": "r²SCAN", "starting_structure": "a calculated one from the Materials Project"}, "values": {"net_doping_per_cm3": [1e+18, 1e+19, 1e+20, 1e+21], "seebeck_coefficient_microvolt_per_K": {"300 K": [-448, -254, -93, -18], "600 K": [-539, -342, -159, -42], "900 K": [-593, -395, -206, -70]}, "seebeck_coefficient_with_scattering_by_density_of_states_microvolt_per_K": {"300 K": [-398, -208, -62, 19], "600 K": [-488, -292, -115, 19], "900 K": [-538, -340, -152, 6]}, "seebeck_coefficient_by_axis_microvolt_per_K": {"a": {"300 K": [-448, -254, -92, -18], "600 K": [-537, -340, -157, -45], "900 K": [-591, -394, -204, -75]}, "b": {"300 K": [-449, -255, -94, -23], "600 K": [-541, -344, -162, -49], "900 K": [-597, -400, -211, -76]}, "c": {"300 K": [-448, -254, -92, -5], "600 K": [-537, -340, -156, -15], "900 K": [-586, -388, -197, -34]}}, "conductivity_over_relaxation_time_1e18_per_ohm_m_s": {"300 K": [0.042, 0.42, 4.1, 30], "600 K": [0.041, 0.4, 3.9, 28], "900 K": [0.038, 0.38, 3.7, 26]}, "conductivity_over_relaxation_time_by_axis_1e18_per_ohm_m_s": {"a": {"300 K": [0.046, 0.46, 4.4, 30], "600 K": [0.044, 0.44, 4.2, 29], "900 K": [0.041, 0.41, 3.9, 27]}, "b": {"300 K": [0.058, 0.58, 5.6, 46], "600 K": [0.056, 0.56, 5.5, 43], "900 K": [0.054, 0.54, 5.2, 39]}, "c": {"300 K": [0.023, 0.23, 2.2, 14], "600 K": [0.022, 0.22, 2.1, 12], "900 K": [0.02, 0.2, 1.9, 11]}}, "fermi_level_above_the_conduction_band_bottom_eV": {"300 K": [-0.07, 0.0, 0.1, 0.44], "600 K": [-0.19, -0.07, 0.08, 0.42], "900 K": [-0.34, -0.16, 0.04, 0.39]}, "conductivity_mass_in_electron_masses": {"300 K": [0.67, 0.67, 0.69, 0.94], "600 K": [0.7, 0.7, 0.72, 1.0], "900 K": [0.74, 0.74, 0.77, 1.1]}, "seebeck_mass_in_electron_masses": {"300 K": [0.7, 0.71, 0.71, 0.61], "600 K": [0.71, 0.71, 0.72, 0.71], "900 K": [0.72, 0.72, 0.73, 0.8]}, "highest_power_factor_over_relaxation_time_1e10_W_per_m_K2_s": {"300 K": 3.7, "600 K": 10, "900 K": 17}, "doping_at_that_power_factor_per_cm3": {"300 K": 5e+19, "600 K": 1e+20, "900 K": 2e+20}, "seebeck_coefficient_at_that_power_factor_microvolt_per_K": {"300 K": -131, "600 K": -136, "900 K": -148}, "gap_of_these_bands_eV": 5.38}, "ground_state": {"method": "r²SCAN", "program": "dft", "energy_above_hull_meV_per_atom": 0, "magnetic_order": "none"}, "notes_on_the_results": {"notes": ["The bands have a gap of 5.38 eV, against a gap of 5.38 eV without spin–orbit coupling.", "Within 0.3 eV of their bottom, the conduction bands have minima at Γ (one valley).", "The remaining notes are on the crystal's structure and ground state.", "The crystal's relaxation began in space group Fdd2 with 22 atoms in the primitive cell, and ended within 0.03 Å of the higher symmetry of space group Fddd."]}, "run_times": {"this_property": ["r²SCAN+SOC single point with band energies, 3 runs (22 atoms, 45 k-points): from 9 s (bands at 40 k-points) to 17 s (bands at 35 k-points) on 16 vCPUs, summing to 40 s.", "BoltzTraP2, band interpolation and Boltzmann transport (22 atoms, 12 bands, 134 irreducible k-points): 8 s on 4 vCPUs (AMD EPYC).", "BoltzTraP2, band interpolation and search for valleys (22 atoms, 12 bands, 134 irreducible k-points): 3 s on 4 vCPUs (AMD EPYC).", "Together these used 11 vCPU-minutes."]}}